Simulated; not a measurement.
{"formula": "HfP", "space_group": "P6_3/mmc", "property": "Seebeck coefficient against doping and temperature", "of": {"carriers": "electrons"}, "method": {"name": "Boltzmann equation at a constant relaxation time, on HSE06's bands with spin–orbit coupling, as our own script fitted them to its levels and r²SCAN's", "program": "The DFT code and BoltzTraP2 26.3.1", "known_error": "In our tests on five undoped semimetals at 300 K, it had the wrong sign in two, and missed the measured coefficients by 8 to 79 μV/K, while it gave another, Fe₂VAl, a false gap of about 1 eV. In later tests with the DFT code on ScAs and WSi₂, whose bands overlap by over 1 eV, it had the right signs, and missed their small coefficients by up to 7 μV/K. Our only test on a doped crystal whose bands overlap by over 0.1 eV in r²SCAN was Cu₃SbSe₄, which is really a semiconductor, and there it missed measured coefficients by up to 370 μV/K."}, "notes": ["Each mass is that of one parabolic band with as many electrons and the same conductivity or Seebeck coefficient. Those are of the electrons alone, and count the undoped crystal's own among them.", "The values without an axis are for grains of all orientations side by side.", "While one sign of carrier conducts, the coefficient depends on how the relaxation time changes with energy, and not on its length. The second set of values has scattering in proportion to the density of states, which in doped crystals missed measurements by more, nearly always falling short, and sometimes had the wrong sign. Among undoped semimetals it had the measured sign in CoSi, NbP, NbAs, TaAs and ScAs, but on r²SCAN's bands not in Fe₂VAl.", "Doping only moves the Fermi level in the static crystal's bands, which is crude at 10²¹ per cm³. Phonon drag and polarons are left out, and whether the crystal can be so doped or so heated isn't calculated."], "caution": "Some of these results are doubtful; see the notes after them.", "values": {"seebeck_coefficient_microvolt_per_K": null}, "structure": {"cell": {"a": 3.665, "c": 12.348}, "sites": [["Hf", "4f", "1/3", "2/3", 0.6163], ["P", "2a", 0, 0, 0], ["P", "2c", "1/3", "2/3", 0.25]], "relaxed_in": "r²SCAN", "starting_structure": "a calculated one from the Materials Project"}, "ground_state": {"method": "r²SCAN", "program": "dft", "energy_above_hull_meV_per_atom": 0, "magnetic_order": "none"}, "notes_on_the_results": {"notes": ["The fit to HSE06's levels misses by more than our check allows. So the figures are only a guide, and aren't counted as this crystal's values.", "The bands are r²SCAN's, corrected by a fit to HSE06's own levels at 64 k-points. Near the edges the fit misses a point that is left out of it by about 57 meV, on average.", "The bands have an overlap of 1.08 eV, against an overlap of 1.04 eV in r²SCAN with spin–orbit coupling. A narrow gap or an overlap can change much with the method, and these results with it.", "Within 0.3 eV of their bottom, the conduction bands have minima at Γ (one valley), at a point near k = (0.17, 0.18, 0) (6 valleys, 0.07 eV higher), at Γ (one valley, 0.20 eV higher), at a point near k = (0.06, 0.06, 0.44) (6 valleys, 0.23 eV higher) and further off at other points. Here k is in the reciprocal axes of the conventional cell. Valleys with a barrier of under 15 meV between them count as one.", "BoltzTraP2 interpolated the bands from 656 k-points that symmetry leaves distinct, and misses further points in and around the overlap by about 8 meV.", "If the real crystal has a gap, even HSE06 may leave it too narrow or closed, since the structure was relaxed without one, which can move the bonds that set it.", "The undoped crystal's own electrons and holes change the coefficient by 10 μV/K or more up to 10²¹ per cm³ at 300 K, up to 10²¹ at 600 K and up to 10²¹ at 900 K, and the second set's often at heavier doping and lower temperature too. Those values hang on the overlap, and on giving electrons and holes the same relaxation time.", "The undoped values hang on the overlap, and the coefficient above all on the assumption that electrons and holes have the same relaxation time.", "The highest power factor is sought among the dopings of 10¹⁷ to 10²¹ per cm³ that give the coefficient the carriers' own sign, and leave the Fermi level within 0.5 eV of the overlap. At 300, 600 and 900 K it is still rising at one of those limits. At 300, 600 and 900 K its coefficient is under 100 μV/K in size, so the carriers' own conduction of heat would leave a poor thermoelectric."]}, "run_times": {"this_property": ["r²SCAN+SOC single point with band energies, 12 runs (8 atoms, 484 k-points): from 14 s (bands at 10 k-points) to 29 s (bands at 76 k-points) on 16 vCPUs (AMD EPYC), summing to 4.8 min.", "Gaussian-process model of a hybrid's correction to the bands, 5 runs: 2 s each on 4 vCPUs (AMD EPYC), summing to 10 s.", "HSE06+SOC single point with band energies, 5 runs (8 atoms, 50 k-points, light settings): from 6.8 min (bands at 9 k-points) to 8.7 min (bands at 12 k-points) on 16 vCPUs (AMD EPYC), summing to 37 min.", "BoltzTraP2, band interpolation and Boltzmann transport (8 atoms, 14 bands, 656 irreducible k-points): 26 s on 4 vCPUs (AMD EPYC).", "BoltzTraP2, band interpolation and search for valleys (8 atoms, 14 bands, 656 irreducible k-points): 22 s on 4 vCPUs (AMD EPYC).", "Together these used 11 vCPU-hours."]}}